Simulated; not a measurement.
{"formula": "Ti4NiRh", "space_group": "P4/mmm", "property": "plasma frequency and Fermi velocity", "method": {"name": "r²SCAN", "program": "The DFT code and BoltzTraP2 26.3.1", "known_error": "In our tests on 28 metals, its plasma frequencies missed the measured ones by 13% in the median and were mostly too high, most of all in the magnets Fe and FeSn, at 1.7 and 2.6 times the measured."}, "notes": ["BoltzTraP2 interpolated the bands from 216 irreducible k-points. The sums over the Fermi surface are at 300 K, without spin–orbit coupling. The plasma frequency is Drude's, unscreened. All electrons are taken to have one mean free path λ, which isn't calculated. Correlations that make electrons heavier are left out."], "values": {"plasma_frequency_eV": 3.82, "rms_fermi_velocity_1e5_m_per_s": 3.7, "resistivity_times_mean_free_path_1e-16_ohm_m2": 12.9, "lowest_plasma_frequency_eV": 2.87, "highest_plasma_frequency_eV": 4.22, "resistivity_times_mean_free_path_along_best_axis_1e-16_ohm_m2": 10.7, "resistivity_times_mean_free_path_along_worst_axis_1e-16_ohm_m2": 21.8}, "structure": {"cell": {"a": 3.03, "c": 9.701}, "sites": [["Ti", "2g", 0, 0, 0.3355], ["Ti", "2h", 0.5, 0.5, 0.1543], ["Ni", "1a", 0, 0, 0], ["Rh", "1d", 0.5, 0.5, 0.5]], "relaxed_in": "r²SCAN", "starting_structure": "a calculated one from the Open Quantum Materials Database"}, "ground_state": {"method": "r²SCAN", "program": "dft", "energy_above_hull_meV_per_atom": 7, "magnetic_order": "none"}, "notes_on_the_results": {"notes": ["The plasma frequency is 4.22 eV in the ab plane and 2.87 along c, with a root mean square of 3.82. On their own k-mesh, these sums have 0.61 states per eV and atom at the Fermi level.", "The resistivity times λ is 10.7 × 10⁻¹⁶ Ω m² in the ab plane and 21.8 along c, with a harmonic mean of 12.9."]}, "run_times": {"this_property": ["r²SCAN single point with band energies, 3 runs (6 atoms, 486 k-points): from 13 s (bands at 98 k-points) to 20 s (bands at 320 k-points) on 4 vCPUs (AMD EPYC), summing to 49 s.", "BoltzTraP2, band interpolation and Boltzmann transport, 2 runs (6 atoms, 7 bands): 4 s (98 irreducible k-points) and 5 s (216 irreducible k-points) on 4 vCPUs (AMD EPYC).", "Together these used 3.9 vCPU-minutes."]}}